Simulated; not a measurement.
{"formula": "La3NiPt", "space_group": "P2_1/m", "property": "Bader charges", "method": {"name": "r²SCAN, with Bader's analysis of the density", "program": "our DFT code", "known_error": "In our tests on over 100 crystals, our DFT code's and VASP's mean charges of an element differed by 0.01 e in the median, and by about 0.3 e at most, in perchlorates, where our DFT code's match a calculation with all the electrons."}, "notes": ["Sites are numbered by element in the order of the structure's list, and are given only where an element's atoms differ by 0.05 e or more.", "A Bader charge is not an oxidation state: in a salt it's usually smaller, and in an alloy it also counts how the atoms share the space.", "Our own script averages the atoms' charges, and gives any maximum of the density on a bond between two like atoms of a non-metal or metalloid to those atoms.", "Electrons between the atoms, as in an electride, count as an atom's unless the density has a maximum there.", "The values leave out spin–orbit coupling."], "caution": "The crystal's structure or ground state is in some doubt; see the notes after the results.", "values": {"mean_charges_e": {"La": 1.03, "Ni": -1.1, "Pt": -1.99}, "charges_of_unlike_sites_e": {"La1": 1.08, "La2": 0.74, "La3": 1.27}, "mean_basin_volumes_Å3": {"La": 26.9, "Ni": 21.4, "Pt": 33.5}}, "structure": {"cell": {"a": 8.457, "b": 4.008, "c": 8.404, "beta": 107.92}, "sites": [["La", "2e", 0.0674, 0.25, 0.2485], ["La", "2e", 0.3192, 0.25, 0.9764], ["La", "2e", 0.6444, 0.25, 0.3951], ["Ni", "2e", 0.0692, 0.25, 0.5759], ["Pt", "2e", 0.6439, 0.25, 0.7527]], "relaxed_in": "r²SCAN", "starting_structure": "a calculated one from the Alexandria database"}, "ground_state": {"method": "r²SCAN", "program": "our DFT code", "energy_above_hull_meV_per_atom": 35, "magnetic_order": "ferromagnetic", "kind_of_order_is_decided_in_this_method": false}, "notes_on_the_results": {"notes": ["The remaining notes are on the crystal's structure and ground state.", "The magnetic order is undecided, since the lowest states are too close to rank with confidence. DFT often gives a metal weak moments that the real one lacks, so this one's may not be real."]}, "run_times": {"this_property": ["Our DFT code, r²SCAN single point with Bader charges (10 atoms, 300 k-points, spin-polarised): 1.8 min on 16 vCPUs (AMD EPYC)."]}}